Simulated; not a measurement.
{"subject": "Segregation of Mo to the coincidence interface of Cu(111) with Ru(0001)", "series": ["Guests at the coincidence interface of Cu(111) with Ru(0001), in which the guest changes", "Mo at the interfaces of Cu (fcc), in which the other material or the faces that meet changes"], "method": "Plane-wave PAW r²SCAN, at a cutoff of 450 eV, with no spin–orbit coupling, zero-point energy or entropy. The periodic cell has 139 sites and one guest for every 0.72 nm² of the interface, 9.1 Å from its images. Its size is fixed, and its second interface, whose atoms are held, is 14.7 Å away across the Cu. The learned potential PET-MAD proposed forms at the interface from 25 starts. r²SCAN relaxed 7 of those forms, mostly the likeliest to be lowest. The perfect crystal, in a cell of 108 sites, was searched likewise. The starts had the guest both on sites and in holes, and an atom that it replaces goes to the perfect crystal. A guest beside a vacancy wasn't tried, and a large one may lie lower there. Nor was it tried on the sites of the Ru or inside that, where it may lie lower. Relaxations ran to 0.015 eV/Å, looser than the program's default, on 6 k-points with a Gaussian smearing of 0.25 eV. Each energy is a single point on 35 k-points, at a smearing of 0.15 eV, with a search for lower electronic states, extrapolated to no smearing. In those the program solves a few k-points and interpolates to the rest, which isn't its default, and the search's trials take a coarser mesh. The other cells' meshes are about as dense. The other methods are such single points on r²SCAN's lowest structures, scaled to their own volume of Cu: PBEsol (360 eV, lengths × 0.9964) and RPBE (360 eV, lengths × 1.0269). Neighbours are an element's atoms up to 1.25 times as far as its nearest. A segregation energy is a form's energy less that of the guest's lowest form in the perfect crystal, so a negative one means that the interface binds it. Whether the guest would dissolve or precipitate isn't tested.", "known_errors": "In our tests on 6 cases at interfaces, twice the area moved the lowest segregation energy by 0.04 eV on average (8% of the mean size, and at most 0.11 eV), and the change in the work of separation by 0.07 eV on average (8% of the mean size, and at most 0.18 eV). Harder searches on other potentials found a form over 0.05 eV lower, in the bulk or at the interface, in none of 20 random cases, and on the faces in 4 of 20. None of those tests had a compound wire or SiO2. ", "lab_check": "Too few measurements could be compared to pass or fail our segregation energies at interfaces. Against the only one, a loosely measured enthalpy at Al's interface with Al₂O₃, r²SCAN bound the guest too weakly, by 57% of the measured size.", "clean_interface": {"method": "r²SCAN", "surface_cells_of_wire_and_partner": [13, 12], "angle_between_their_shortest_lattice_vectors_deg": 16.1, "wire_strain_percent": 0, "partner_principal_strains_percent": [-2.7, -2.7], "wire_thickness_A": 14.7, "partner_thickness_A": 8.7, "wire_atoms_in_a_full_layer": 13, "wire_atoms_added_at_the_interface": 0, "wires_outer_layers": [{"atoms": 13, "spacing_from_the_partners_first_layer_A": 2.29}], "pairs_across_the_interface": {"Cu-Ru": {"shortest_A": 2.47, "within_3.34_A": {"pairs_per_nm2": 58.4, "mean_A": 2.85}}}, "work_of_separation_J_m2": 3.27, "work_of_parting_one_layer_within_the_wire_J_m2": 3.22, "found_by": "learned potentials' searches over translations and the number of the wire's atoms, with the lowest forms relaxed in r²SCAN. The orientation and termination were chosen, and the interface was kept sharp."}, "in_the_perfect_crystal": [{"form": "in place of Cu", "r²SCAN": {"site_without_the_guest": {"neighbours": "12 Cu at a mean 2.53 Å", "Voronoi_volume_A3": 11.4}, "guest_to_neighbours_A": {"Cu": [2.57, 2.57, 2.57, 2.57, 2.57, 2.57, 2.57, 2.57, 2.57, 2.57, 2.57, 2.57]}, "guest_Voronoi_volume_A3": 12.0, "largest_move_of_the_host_A": 0.05, "guest_Bader_charge_e": 0.55, "guest_Hirshfeld_moment_muB": 0.0}, "PBEsol": {"guest_Hirshfeld_moment_muB": 0.0}, "RPBE": {"guest_Hirshfeld_moment_muB": 0.0}}], "at_the_interface": [{"form": "in place of Cu, 1.1 Å from the plane", "such_places_per_nm2": 4.17, "r²SCAN": {"site_without_the_guest": {"neighbours": "9 Cu at a mean 2.54 Å and 3 Ru at a mean 2.73 Å", "Voronoi_volume_A3": 12.2}, "guest_to_neighbours_A": {"Ru": [2.43, 2.56, 2.63], "Cu": [2.51, 2.58, 2.62, 2.63, 2.63, 2.64, 2.72, 2.75, 2.77]}, "guest_Voronoi_volume_A3": 12.7, "largest_move_of_the_host_A": 0.23, "guest_Bader_charge_e": 0.67, "guest_Hirshfeld_moment_muB": 0.0, "segregation_energy_eV": -1.28}, "PBEsol": {"guest_Hirshfeld_moment_muB": 0.0}, "RPBE": {"guest_Hirshfeld_moment_muB": 0.0}}, {"form": "in place of Cu, 1.2 Å from the plane (the roomiest site)", "such_places_per_nm2": 4.17, "r²SCAN": {"site_without_the_guest": {"neighbours": "9 Cu at a mean 2.52 Å and 1 Ru at a mean 2.47 Å", "Voronoi_volume_A3": 12.2}, "guest_off_that_site_A": 0.36, "guest_to_neighbours_A": {"Ru": [2.27], "Cu": [2.57, 2.58, 2.58, 2.6, 2.61, 2.61, 2.67, 2.68, 2.68]}, "guest_Voronoi_volume_A3": 13.1, "largest_move_of_the_host_A": 0.3, "guest_Bader_charge_e": 0.71, "guest_Hirshfeld_moment_muB": 0.0, "segregation_energy_eV": -1.27}}, {"form": "in place of Cu, 1.1 Å from the plane", "such_places_per_nm2": 1.39, "r²SCAN": {"site_without_the_guest": {"neighbours": "9 Cu at a mean 2.54 Å and 3 Ru at a mean 2.68 Å", "Voronoi_volume_A3": 12.0}, "guest_to_neighbours_A": {"Ru": [2.53, 2.55, 2.55], "Cu": [2.55, 2.56, 2.56, 2.63, 2.63, 2.64, 2.68, 2.69, 2.69]}, "guest_Voronoi_volume_A3": 12.4, "largest_move_of_the_host_A": 0.1, "guest_Bader_charge_e": 0.66, "guest_Hirshfeld_moment_muB": 0.0, "segregation_energy_eV": -1.16}}, {"form": "in place of Cu, 1.1 Å from the plane", "such_places_per_nm2": 4.17, "r²SCAN": {"site_without_the_guest": {"neighbours": "9 Cu at a mean 2.54 Å and 3 Ru at a mean 2.81 Å", "Voronoi_volume_A3": 12.2}, "guest_to_neighbours_A": {"Ru": [2.4, 2.52, 2.99], "Cu": [2.52, 2.52, 2.57, 2.63, 2.66, 2.67, 2.68, 2.7, 2.73]}, "guest_Voronoi_volume_A3": 12.7, "largest_move_of_the_host_A": 0.22, "guest_Bader_charge_e": 0.67, "guest_Hirshfeld_moment_muB": 0.0, "segregation_energy_eV": -1.13}}, {"form": "in place of Cu, 1.1 Å from the plane", "such_places_per_nm2": 4.17, "r²SCAN": {"site_without_the_guest": {"neighbours": "9 Cu at a mean 2.53 Å and 3 Ru at a mean 2.80 Å", "Voronoi_volume_A3": 12.2}, "guest_to_neighbours_A": {"Ru": [2.35, 2.67], "Cu": [2.51, 2.55, 2.58, 2.62, 2.65, 2.66, 2.66, 2.67, 2.73]}, "guest_Voronoi_volume_A3": 12.7, "largest_move_of_the_host_A": 0.19, "guest_Bader_charge_e": 0.67, "guest_Hirshfeld_moment_muB": 0.0, "segregation_energy_eV": -1.09}}, {"form": "in place of Cu, 3.2 Å from the plane", "such_places_per_nm2": 4.17, "r²SCAN": {"site_without_the_guest": {"neighbours": "12 Cu at a mean 2.54 Å", "Voronoi_volume_A3": 11.5}, "guest_to_neighbours_A": {"Cu": [2.54, 2.56, 2.57, 2.57, 2.57, 2.58, 2.58, 2.59, 2.59, 2.59, 2.59, 2.6]}, "guest_Voronoi_volume_A3": 12.1, "largest_move_of_the_host_A": 0.06, "guest_Bader_charge_e": 0.58, "guest_Hirshfeld_moment_muB": 0.0, "segregation_energy_eV": -0.29}}, {"form": "in place of Cu, 3.3 Å from the plane (the tightest site)", "such_places_per_nm2": 1.39, "r²SCAN": {"site_without_the_guest": {"neighbours": "12 Cu at a mean 2.52 Å", "Voronoi_volume_A3": 11.3}, "guest_to_neighbours_A": {"Cu": [2.55, 2.55, 2.56, 2.56, 2.56, 2.56, 2.57, 2.57, 2.57, 2.59, 2.59, 2.59]}, "guest_Voronoi_volume_A3": 12.0, "largest_move_of_the_host_A": 0.09, "guest_Bader_charge_e": 0.58, "guest_Hirshfeld_moment_muB": 0.0, "segregation_energy_eV": -0.17}}], "lowest_form": {"segregation_energy_eV": {"r²SCAN": -1.28, "PBEsol": -1.21, "RPBE": -1.25}, "agreement": "The methods agree on the sign. In r²SCAN, PBEsol and RPBE the interface binds the guest. They span 0.07 eV, or 5% of the largest."}, "cohesion": {"method": "The cell is parted between its two materials by 13 Å of vacuum, with a dipole correction, and relaxed. The change in the work of separation is the guest's energy on the faces less that in its lowest form at the interface (Rice and Wang's measure), so a positive one strengthens it and a negative one embrittles it. This is ideal brittle parting, with no plasticity, and it matters only as far as the guest gathers there. r²SCAN relaxed 5 of the potential's forms on the faces. The two materials stay joined at the cell's second interface.", "lab_check": "This sort missed its lab check, of the sign of a guest's effect on adhesion. With the guest in the lowest form that counted on either face, r²SCAN (in some cases r²SCAN+rVV10) had the right sign in 12 of 13 cases where it lowers a measured adhesion, and in 6 of 11 where it raises one (3 of 11 before we found values on oxides' faces unsound, and stopped counting them). With the guest kept on the wire's face those were 9 of 13 and 9 of 11. Most of the measurements are loose, and a bare face can be far more reactive than a real one.", "doubts": ["Some of these results are doubtful; see the notes after them."], "with_the_guest_on_the_face_of_the_wire": {"form": "in place of Cu, 1.9 Å beneath the outermost plane of the face of Cu", "r²SCAN": {"site_without_the_guest": {"neighbours": "12 Cu at a mean 2.52 Å", "Voronoi_volume_A3": 11.4}, "guest_to_neighbours_A": {"Cu": [2.53, 2.53, 2.53, 2.57, 2.57, 2.57, 2.57, 2.57, 2.57, 2.63, 2.63, 2.63]}, "guest_Voronoi_volume_A3": 12.1, "largest_move_of_the_host_A": 0.13, "guest_Bader_charge_e": 0.6, "guest_Hirshfeld_moment_muB": 0.0, "change_in_work_function_eV": -0.03, "segregation_energy_eV": -0.19}, "PBEsol": {"guest_Hirshfeld_moment_muB": 0.0}, "RPBE": {"guest_Hirshfeld_moment_muB": 0.0}, "change_in_work_of_separation_eV_per_guest": {"r²SCAN": 1.08, "PBEsol": 1.02, "RPBE": 1.1}, "at_this_coverage": {"r²SCAN": {"J_m2": 0.24, "percent_of_the_clean_work": 7.4}}, "agreement": "The methods agree on the sign. In r²SCAN, PBEsol and RPBE it raises the work of this parting, which isn't the easiest. They span 0.08 eV, or 7% of the largest."}, "with_the_guest_on_the_face_of_the_other_material": {"form": "added, 1.8 Å beyond the outermost plane of the face of Ru", "r²SCAN": {"guest_to_neighbours_A": {"Ru": [2.32, 2.33, 2.33]}, "largest_move_of_the_host_A": 0.14, "guest_Bader_charge_e": 0.51, "guest_Hirshfeld_moment_muB": 0.0, "change_in_work_function_eV": -0.99, "segregation_energy_eV": -0.7}, "PBEsol": {"guest_Hirshfeld_moment_muB": 0.0}, "RPBE": {"guest_Hirshfeld_moment_muB": 0.0}, "change_in_work_of_separation_eV_per_guest": {"r²SCAN": 0.57, "PBEsol": 0.76, "RPBE": 0.58}, "at_this_coverage": {"r²SCAN": {"J_m2": 0.13, "percent_of_the_clean_work": 3.9}}, "agreement": "The methods agree on the sign. In r²SCAN, PBEsol and RPBE it raises the work of separation of the interface. They span 0.19 eV, or 25% of the largest."}, "notes_on_the_results": {"doubts": ["The clean Cu parts more easily within itself, so this isn't where the joint would break, and its own atoms may also gain by staying on the other face."]}}, "structure": {"about": "The lowest form at the interface, relaxed in r²SCAN, in Å, from the guest outwards. The interface is normal to z.", "cell": [[8.849, 2.189, 0.0], [-6.32, 6.568, 0.0], [0.0, 0.0, 23.36]], "atoms": "Mo 0.00 0.00 0.00; Ru -1.04 0.93 1.99; Cu 1.13 -2.23 -0.26; Ru 1.57 0.20 2.01; Cu 1.34 2.18 -0.35; Cu -2.61 0.16 -0.23; Cu -1.34 2.25 -0.25; Cu -1.40 -2.21 -0.25; Ru -0.32 -1.68 2.00; Cu 2.63 0.07 -0.27; Cu -0.09 -1.41 -2.32; Cu 1.22 0.76 -2.35; Cu -1.30 0.80 -2.31; Ru 0.89 2.76 2.03; Cu 2.45 -1.41 -2.29; Ru -2.88 -0.96 2.04; Cu -2.60 -1.36 -2.31; Cu -0.05 2.97 -2.33; Ru 2.22 -2.41 2.03; Ru 0.07 -0.20 4.16; Cu 3.72 -2.11 -0.20; Ru -1.61 3.48 2.03; Ru -3.50 1.60 2.05; Ru 3.43 1.97 2.05; Cu 1.18 -3.59 -2.38; Cu 3.75 0.80 -2.36; Cu -1.37 -3.58 -2.37; Cu -3.90 2.33 -0.30; Ru 4.05 -0.57 2.02; Cu 2.48 2.98 -2.43; Cu -3.82 0.84 -2.38; Cu -2.57 3.01 -2.32; Cu 1.18 -0.66 -4.39; Cu -1.34 -0.64 -4.38; Cu -0.06 1.54 -4.39; Ru -0.56 2.35 4.17; Ru 1.96 1.63 4.14; Ru -2.45 0.52 4.18; Ru -1.81 -2.01 4.16; Ru 2.60 -0.93 4.16; Ru 0.72 -2.75 4.15; Cu -5.03 0.15 -0.38; Cu 5.06 0.09 -0.23; Cu -0.09 -2.84 -4.42; Cu 2.46 1.53 -4.43; Cu -2.58 1.56 -4.41; Cu 4.98 -1.38 -2.29; Cu 3.71 -0.65 -4.38; Cu 2.46 -2.83 -4.40; Cu -2.62 -2.81 -4.39; Cu -3.87 -0.63 -4.40; Cu 1.18 3.74 -4.42; Ru -3.08 3.08 4.16; Ru 1.34 4.19 4.13; Ru 4.50 0.89 4.15; Cu -0.09 0.10 -6.45; Ru -0.97 0.89 6.33; Ru 1.56 0.16 6.31; Ru -0.35 -1.67 6.33; Ru -4.98 1.26 4.13; Cu 6.22 -2.25 -0.25; Ru -6.00 2.37 2.05; Ru 5.13 -1.65 4.16; Cu -6.48 2.20 -0.39; Cu 1.18 -2.09 -6.46; Cu 2.43 0.09 -6.46; Cu -1.36 -2.08 -6.45; Ru 0.93 2.72 6.30; Cu -5.12 1.55 -4.44; Cu -2.62 0.11 -6.45; Cu 1.17 2.30 -6.47; Cu -1.34 2.31 -6.46; Ru -2.88 -0.93 6.34; Ru 6.62 -1.27 2.03; Ru 2.18 -2.40 6.32; Cu 4.99 -2.82 -4.38; Ru -1.60 3.45 6.31; Ru -3.51 1.63 6.31; Ru 3.44 2.00 6.28; Ru 4.08 -0.56 6.31; Cu 3.71 -2.08 -6.46; Cu -3.87 2.30 -6.48; Cu 4.95 0.11 -6.45; Cu -5.15 0.10 -6.48; Ru 0.10 -0.24 8.41; Cu -0.10 -1.34 -8.50; Cu 1.15 0.86 -8.52; Cu -1.37 0.87 -8.50; Ru -0.52 2.34 8.42; Ru -2.43 0.57 8.41; Ru 2.00 1.61 8.41; Ru -1.87 -2.03 8.41; Ru 2.61 -0.96 8.43; Ru 0.68 -2.78 8.42; Cu 2.42 -1.35 -8.53; Cu -2.64 -1.34 -8.50; Ru -6.04 2.35 6.28; Cu -0.10 3.07 -8.52; Cu 6.23 -2.07 -6.46; Ru 6.61 -1.30 6.30; Cu 1.18 -3.54 -8.53; Cu -1.36 -3.52 -8.52; Cu 3.66 0.84 -8.53; Cu 2.42 3.04 -8.54; Cu -6.41 2.29 -6.48; Cu -3.89 0.85 -8.52; Cu -2.62 3.05 -8.53; Ru 1.32 4.16 8.41; Ru -3.06 3.10 8.43; Ru 4.49 0.93 8.42; Ru -4.98 1.29 8.41; Cu 4.94 -1.33 -8.53; Ru 5.11 -1.65 8.43; Cu -1.38 -0.58 -10.51; Cu 1.14 -0.57 -10.57; Cu -0.14 1.65 -10.56; Cu -0.21 0.27 10.81; Cu -0.07 -2.78 -10.56; Cu 1.19 -1.90 10.71; Cu 2.37 0.23 10.69; Cu 2.38 1.61 -10.60; Cu 1.08 2.40 10.67; Cu -2.66 1.59 -10.57; Cu -1.26 -2.01 10.81; Cu -1.53 2.35 10.71; Cu -2.72 0.04 10.81; Cu -2.63 -2.78 -10.57; Cu 2.43 -2.79 -10.62; Cu 3.65 -0.59 -10.62; Cu -3.95 -0.63 -10.56; Cu 1.17 3.81 -10.60; Cu 3.66 -2.03 10.65; Cu -3.97 2.30 10.69; Cu 5.00 0.05 10.71; Cu -5.20 0.09 10.67; Cu -5.17 1.58 -10.60; Cu 4.94 -2.75 -10.62; Cu 6.26 -2.04 10.69; Cu -6.38 2.38 10.67"}, "run_times": ["relaxations with the learned potential PET-MAD, which propose the guest's sites, 3 runs (108 to 139 atoms): 74 to 386 s each on 16 vCPUs (AMD EPYC, Intel Xeon).", "r²SCAN relaxation, 7 runs (108 to 139 atoms): 95 to 595 s each on 8 vCPUs (AMD EPYC, Intel Xeon).", "r²SCAN single point, with a search for lower electronic states, in the DFT code, 2 runs (108 to 139 atoms): 354 to 867 s each on 16 vCPUs (AMD EPYC).", "r²SCAN single point, with a search for lower electronic states, in the DFT code, 5 runs (108 to 140 atoms): 55 to 81 s each on one H100.", "PBEsol stresses of the perfect crystal, for its lattice, in the DFT code (1 atoms): 4 s on 16 vCPUs (AMD EPYC).", "PBEsol single point, with a search for lower electronic states, in the DFT code, 2 runs (108 atoms): 319 to 643 s each on 8 vCPUs (AMD EPYC).", "RPBE stresses of the perfect crystal, for its lattice, in the DFT code (1 atoms): 5 s on 16 vCPUs (AMD EPYC).", "RPBE single point, with a search for lower electronic states, in the DFT code, 2 runs (108 atoms): 466 to 953 s each on 8 vCPUs (AMD EPYC).", "r²SCAN relaxation, 9 runs (139 to 140 atoms): 247 to 1,651 s each on 16 vCPUs (AMD EPYC, AMD EPYC 9755, Intel Xeon).", "r²SCAN single point, with a search for lower electronic states, in the DFT code, 7 runs (139 atoms): 420 to 948 s each on 32 vCPUs (AMD EPYC, Intel Xeon).", "PBEsol single point, with a search for lower electronic states, in the DFT code (139 atoms): 613 s on 16 vCPUs (Intel Xeon 6975P-C).", "PBEsol single point, with a search for lower electronic states, in the DFT code, 4 runs (139 to 140 atoms): 26 to 43 s each on one H100.", "RPBE single point, with a search for lower electronic states, in the DFT code (139 atoms): 979 s on 16 vCPUs (Intel Xeon).", "RPBE single point, with a search for lower electronic states, in the DFT code, 2 runs (139 atoms): 28 to 43 s each on one H200.", "r²SCAN relaxation, in which at least one calculation stopped for want of memory, 3 runs: 916 to 1,799 s each on 16 vCPUs (Intel Xeon).", "r²SCAN relaxation, 3 runs (139 to 140 atoms): 387 to 811 s each on 32 vCPUs (AMD EPYC, Intel Xeon).", "r²SCAN relaxation (139 atoms): 29 s on one H100.", "PBEsol single point, with a search for lower electronic states, in the DFT code (139 atoms): 40 s on one H200.", "RPBE single point, with a search for lower electronic states, in the DFT code, 3 runs (139 to 140 atoms): 35 to 42 s each on one H100."]}